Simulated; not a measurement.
{"formula": "AcCr3(BO3)4", "space_group": "R32", "property": "refractive index and optical absorption", "method": {"name": "r²SCAN+U by independent particles, moved to HSE06's gap, without excitons, local fields, phonons or spin–orbit coupling", "program": "dft", "known_error": "We have no test on magnets, and in our tests on 54 other crystals with direct gaps over 1.2 eV, it missed the refractive index measured below the gap by 3% on average."}, "notes": ["In a magnet one shift for all transitions is crude, and those within an ion's own shell, which colour many such crystals, are missing. Its magnetic order, with its orbitals, has less symmetry than the given structure, and so adds to any difference between polarisations. Domains, or warmth, would average that part out.", "The onsets share the error of HSE06's gap. In our tests on 44 magnetic insulators of 3d metals, HSE06 missed the measured gap, mostly an edge of absorption, by 0.7 eV on average, and was usually too wide.", "The remaining notes are on the crystal's structure and ground state.", "In our tests on oxides, the gap in r²SCAN with a U missed measured ones by 0.5 eV on average, and was about as often too wide as too narrow.", "r²SCAN+U can choose the wrong magnetic order, or give one to a crystal that really has none."], "caution": "Some of these results are doubtful; see the notes after them.", "values": {"refractive_index_at_long_wavelengths": 1.89, "electronic_permittivity": 3.57, "refractive_index_at_589_nm": 1.92, "refractive_index_at_589_nm_by_polarisation": {"across c": 1.95, "along c": 1.86}, "birefringence_at_long_wavelengths": 0.078, "birefringence_at_589_nm": 0.084, "abbe_number": 42, "onset_of_direct_absorption_at_1_per_μm_eV": 5.03, "onset_above_band_gap_eV": 0.15, "onset_of_direct_absorption_at_10_per_μm_eV": 5.39, "direct_absorption_at_589_nm_per_μm": 0, "efficiency_of_an_ideal_solar_cell_0.5_μm_thick_by_direct_absorption_percent": 0.0}, "structure": {"cell": {"a": 9.61, "c": 7.658}, "sites": [["Cr", "9d", 0.5578, 0, 0], ["Ac", "3a", 0, 0, 0], ["B", "3b", 0, 0, 0.5], ["B", "9e", 0.4382, 0, 0.5], ["O", "9e", 0.5837, 0, 0.5], ["O", "9e", 0.8553, 0, 0.5], ["O", "18f", 0.0321, 0.223, 0.1929]], "relaxed_in": "r²SCAN+U (U = 1 eV on Cr)", "starting_structure": "a calculated one from the Alexandria database"}, "ground_state": {"method": "r²SCAN+U", "program": "dft", "energy_above_hull_meV_per_atom": 23, "magnetic_order": "ferrimagnetic", "kind_of_order_is_decided_in_this_method": false}, "notes_on_the_results": {"notes": ["Every transition is moved up by 1.59 eV, which makes the least direct gap 4.94 eV, as in HSE06. The band gap in HSE06 is 4.88 eV, and without phonons nothing is absorbed between the two.", "The transition across r²SCAN+U's least direct gap, at Γ, is weak: its Kane energy 2|p|²/m is 0.01 eV, as a mean over polarisations (0.00 across c and 0.03 along c). The first transition at that point whose mean Kane energy is 1 eV or more lies 2.15 eV higher.", "Some polarisation reaches 1 per μm at 5.02 eV, and at 5.21 eV all of them do, a spread of 0.19 eV. By axis, it is first reached at 5.03 eV across c and 5.05 eV along c.", "Up to 12 eV, the mean ε₂, smoothed by 0.1 eV, has peaks of 1.4 at 5.6 eV and 3.8 at 8.5 eV.", "The order of its spins splits polarisations that the given structure makes alike, so the spread of the onsets is unsure, and the birefringence may owe something to that order.", "The remaining notes are on the crystal's structure and ground state.", "The magnetic order is undecided, since the lowest states are too close to rank with confidence.", "The gap depends on the order: in r²SCAN+U and on the same k-points, another state, with a net moment of 9.0 μB per formula unit, has a gap that is 0.32 eV narrower."]}, "run_times": {"this_property": ["HSE06 single point with band energies (20 atoms, 3×3×3 k-mesh, bands at 6 k-points, spin-polarised): 1.8 min on 16 vCPUs (Intel Xeon).", "r²SCAN+U single point with independent-particle optics, 2 runs (20 atoms, 256 k-points, spin-polarised): 2.8 min (1 k-point for the optics, 56 empty bands) and 15 min (77 empty bands, k·p interpolation between the k-points) on 16 vCPUs (Intel Xeon).", "Together these used 5.2 vCPU-hours."]}}